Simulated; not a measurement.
{"formula": "K3DyBi2Se6", "space_group": "C2/m", "property": "band gap", "method": {"name": "HSE06, without phonons or spin–orbit coupling, but for the values that name the coupling", "program": "Our DFT code (and our DFT code for the ground state's spin–orbit coupling)", "known_error": "In our tests on 56 compounds of Tl, Pb or Bi, HSE06 without spin–orbit coupling missed the measured gap by 0.5 eV on average, and was usually too wide."}, "notes": ["Real 4f levels can lie within the gap, and absorb light below it.", "In our tests on 16 gaps under 4 eV, HSE06 with the coupling was 0.2 eV narrower than measured on average, and it can be 1 eV narrower in an ionic crystal.", "Coordinates of k are in the reciprocal axes of the conventional cell.", "The remaining notes are on the crystal's structure and ground state.", "Dy is calculated as trivalent, with its 4f electrons held in the core, so their moment and levels are left out. Its PAW file is pslibrary's, regenerated with an added f projector that was set by agreement with VASP."], "structure": {"cell": {"a": 7.341, "b": 12.713, "c": 7.959, "beta": 107.89}, "sites": [["K", "2a", 0, 0, 0], ["K", "4g", 0, 0.3302, 0], ["Dy", "2d", 0, 0.5, 0.5], ["Bi", "4h", 0, 0.1663, 0.5], ["Se", "4i", 0.2451, 0, 0.7132], ["Se", "8j", 0.2337, 0.337, 0.712]], "relaxed_in": "r²SCAN+rVV10", "starting_structure": "a calculated one from the Alexandria database"}, "values": {"band_gap_eV": 2.49, "gap_type": "indirect", "valence_top_at": "zone-boundary point k = (0.5, 0.5, 0)", "conduction_bottom_at": "zone-boundary point k = (0, 0, 0.5)", "least_direct_gap_eV": 2.57, "least_direct_gap_at": "zone-boundary point k = (0, 0, 0.5)", "band_gap_with_spin_orbit_eV": 1.9, "least_direct_gap_with_spin_orbit_eV": 1.98}, "ground_state": {"method": "r²SCAN+rVV10", "program": "Our DFT code, and our DFT code for spin–orbit coupling", "energy_above_hull_meV_per_atom": 0, "band_gap_eV": 2.21, "band_gap_with_spin_orbit_eV": 1.61, "magnetic_order_without_4f_moments": "none"}, "notes_on_the_results": {"notes": ["The gap with spin–orbit coupling is HSE06's, less the 0.59 eV that the coupling takes from the gap in r²SCAN+rVV10 on this structure. That is only an estimate. The least direct gap with it is estimated in the same way. HSE06 itself wasn't run with the coupling, which the build that ran it can't add with 4f electrons in the core.", "The remaining notes are on the crystal's structure and ground state.", "The earlier builds can't add it with PAW files that hold 4f electrons in the core. The two runs' gaps are 1.61 eV with the coupling and 2.20 eV without it, and the gap that is given adds that change to the ground state's own."]}, "run_times": {"this_property": ["Our DFT code, HSE06 single point with band energies (12 atoms, 3×3×3 k-mesh, bands at 6 k-points): 2.3 min on 16 vCPUs (Intel Xeon)."]}}